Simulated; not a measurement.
{"formula": "FeCr2V3(PO4)6", "space_group": "P1", "property": "effective masses", "method": {"name": "r²SCAN+U without spin–orbit coupling or phonons, as the bare bands' conductivity masses, averaged over each edge's carriers at 300 K", "program": "The DFT code and BoltzTraP2 26.3.1"}, "notes": ["A carrier's mass is the harmonic mean over directions.", "The distance to the next band is the least at one k-point, among the states within 0.1 eV of the edge.", "A density-of-states mass is that of one band with both spins which would hold as many carriers.", "The moments are held in their order, which a real crystal may have lost at 300 K. Another order, even of nearly the same energy, can halve or double a heavy mass.", "Values are capped at 50 mₑ. A heavier mass is only rough, and the interpolation's noise can make it far too light.", "These masses can depend strongly on the U, and with the same U two codes differed by a quarter in one of our tests. Real carriers in such a crystal may hop as small polarons, which are left out.", "Coordinates of k are in the reciprocal axes of the conventional cell.", "The remaining notes are on the crystal's structure and ground state.", "In our tests on oxides, the gap in r²SCAN with a U missed measured ones by 0.5 eV on average, and was about as often too wide as too narrow.", "r²SCAN+U can choose the wrong magnetic order, or give one to a crystal that really has none.", "With a U, an order of the d orbitals can distort a crystal far more than it really does."], "caution": "Some of these results are doubtful; see the notes after them.", "structure": {"cell": {"a": 8.28, "b": 8.291, "c": 8.34, "alpha": 61.88, "beta": 62, "gamma": 62.04}, "sites": [["Fe", "1a", 0, 0, 0], ["Cr", "1a", 0.1467, 0.1449, 0.1445], ["Cr", "1a", 0.6467, 0.6458, 0.6468], ["V", "1a", 0.2877, 0.2892, 0.2865], ["V", "1a", 0.5024, 0.5043, 0.5065], ["V", "1a", 0.7906, 0.7849, 0.7871], ["P", "1a", 0.1006, 0.6925, 0.3943], ["P", "1a", 0.1935, 0.5987, 0.8963], ["P", "1a", 0.3961, 0.0999, 0.6944], ["P", "1a", 0.5996, 0.8952, 0.1936], ["P", "1a", 0.6939, 0.3939, 0.101], ["P", "1a", 0.8965, 0.1919, 0.5988], ["O", "1a", 0.0403, 0.6438, 0.8183], ["O", "1a", 0.0504, 0.2084, 0.3941], ["O", "1a", 0.0869, 0.8972, 0.2414], ["O", "1a", 0.1432, 0.5385, 0.3189], ["O", "1a", 0.1509, 0.7516, 0.9726], ["O", "1a", 0.2064, 0.3933, 0.048], ["O", "1a", 0.2427, 0.0834, 0.8994], ["O", "1a", 0.2537, 0.6484, 0.472], ["O", "1a", 0.3235, 0.1426, 0.54], ["O", "1a", 0.3936, 0.0488, 0.2099], ["O", "1a", 0.3989, 0.5848, 0.7443], ["O", "1a", 0.4712, 0.2537, 0.6554], ["O", "1a", 0.5383, 0.3224, 0.1375], ["O", "1a", 0.551, 0.8934, 0.7101], ["O", "1a", 0.5833, 0.7407, 0.3993], ["O", "1a", 0.6447, 0.822, 0.0392], ["O", "1a", 0.6507, 0.4679, 0.2542], ["O", "1a", 0.7104, 0.5488, 0.8946], ["O", "1a", 0.7427, 0.3972, 0.5845], ["O", "1a", 0.7524, 0.9705, 0.1565], ["O", "1a", 0.8236, 0.0365, 0.6393], ["O", "1a", 0.8953, 0.7057, 0.5476], ["O", "1a", 0.8998, 0.2405, 0.0835], ["O", "1a", 0.9717, 0.1492, 0.7525]], "relaxed_in": "r²SCAN+U (U = 2.5 eV on Fe, 1 eV on Cr and 1 eV on V)", "starting_structure": "a calculated one from the Materials Project"}, "values": {"electron_mass_mₑ": 13, "electron_masses_by_direction_mₑ": {"at 8° from c": 6.1, "at 6° from [11−1]": 22, "at 4° from [1−10]": 32}, "electron_density_of_states_mass_mₑ": 8.7, "effective_density_of_conduction_states_at_300_K_per_cm3": 6.4e+20, "conduction_bottom_at": "zone-boundary point k = (0.5, 0.5, 0.5)", "distance_to_the_next_conduction_band_of_its_spin_eV": 0.01, "distance_to_the_conduction_bottom_of_the_other_spin_eV": 0.0, "hole_mass_mₑ": 20, "hole_masses_by_direction_mₑ": {"at 15° from [01−1]": 10, "at 15° from [1−10]": 21, "at 4° from [111]": "over 50"}, "hole_density_of_states_mass_mₑ": 9.3, "effective_density_of_valence_states_at_300_K_per_cm3": 7.2e+20, "valence_top_at": "zone-boundary point k = (0, 0.5, 0)", "distance_to_the_next_valence_band_of_its_spin_eV": 0.05, "distance_to_the_valence_top_of_the_other_spin_eV": 0.09}, "ground_state": {"method": "r²SCAN+U", "program": "dft", "energy_above_hull_meV_per_atom": 56, "magnetic_order": "ferrimagnetic", "kind_of_order_is_decided_in_this_method": false}, "notes_on_the_results": {"notes": ["Holes, whose edge lies at the zone-boundary point k = (0, 0.5, 0): 10.1 mₑ at 15° from [01−1], 21.4 at 15° from [1−10] and 170 at 4° from [111], with a harmonic mean of 19.7. Their density-of-states mass, that of one band with both spins which would hold as many carriers as all their valleys do, is 9.35 mₑ. At the edge's own wavevector, the next band of its spin lies 0.21 eV lower. Among the states within 0.1 eV of the edge, that vertical distance falls to about 0.05 eV. The other spin's edge lies about 0.09 eV lower.", "The gap of these bands, 0.97 eV, is well under HSE06's, 2.32, but HSE06 can overstate the gaps of such compounds, so either may be the nearer.", "The remaining notes are on the crystal's structure and ground state.", "The crystal's structure is within 0.1 Å of space group R3.", "The crystal's relaxation began in space group R3 with 36 atoms in the primitive cell, and didn't keep that symmetry.", "The magnetic order is undecided, since the lowest states are too close to rank with confidence."], "on_the_method": {"known_error": "We have no test on magnets or on bands as narrow as its electrons' and holes', whose masses depend strongly on the functional and the U, and whose real carriers often hop as small polarons."}}, "run_times": {"this_property": ["r²SCAN+U single point with band energies, 4 runs (36 atoms, 144 k-points, spin-polarised): from 2.8 min (bands at 63 k-points) to 6.8 min (bands at 320 k-points) on 16 vCPUs (AMD EPYC), summing to 19 min.", "BoltzTraP2, band interpolation and Boltzmann transport (36 atoms, 13 bands, 323 irreducible k-points): 6 s on 4 vCPUs (Intel Xeon).", "Together these used 5.2 vCPU-hours."]}}